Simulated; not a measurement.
{"material": "amorphous SiO₂/largely crystalline HfO₂ with an oxide layer of 75% Ac and 25% Ga", "family": "dipole layers between amorphous silica and largely crystalline hafnia", "design": {"dopant": "Ac", "codopant": "Ga", "share": 25}, "added_cations_1e14_per_cm2": {"Ac": 5.44, "Ga": 1.81}, "method": "Learned potentials made this structure. NEP89 quenched the two films, and PET-MAD relaxed them, and then, with every mass set to 25 u, melted the middle of the stack at 5000 K, held it at 3200 K for 4.5 ps, cooled it to 1400 K in 9 ps and then to 100 K, and relaxed it. r²SCAN at 500 eV (PAW, Γ point, dipole correction) then relaxed it for up to 12 steps, towards 0.12 eV/Å. Atoms tagged 0 stayed where the potentials put them, and those tagged 2 moved as one body. The undoped stacks' and crystalline oxides' values were calculated beforehand in the DFT code, with the same PAW files. A threshold shift is the vacuum step of a blank, which is the same stack with a layer of HfO₂, less this stack's.", "check_against_measurements": "This method missed its check: for six elements, differences between mean shifts were 0.32 V off, where 0.25 was allowed and predicting no change gives 0.44. That supports a large change's direction, and not its size. The other quantities are unchecked. No measured shift was compared for Ac. No measured shift was compared for Ga.", "limits": "There is no silicon channel, gate metal or fixed charge, and the layer was put at the interface by hand. The potentials have no explicit long-range electrostatics. PET-MAD's energies favour large dipoles more than r²SCAN's do, so it probably exaggerates differences between layers. The slab's free faces can set its gap. The melt's height is fixed by an assumed volume for each oxide, which the added thickness mostly repeats.", "note": "This is one small glass. Its step scatters from glass to glass by 0.6 to 1.2 V, depending on the layer, so only the mean of many is a prediction. A state's shares are as the DFT code divides it among the atoms, and another division would give other shares.", "zero_of_the_shifts": "The blank only adds HfO₂ to HfO₂, which should shift nothing, yet its vacuum step lies 0.26 ± 0.05 V from that of the stack with no layer, for an unknown cause. So the zero of these shifts is unsure by about that much, and those from the blank were mostly more negative than the measured ones.", "threshold_shift_of_all_cells_V": {"mean": -0.491, "standard_error": 0.072, "cells": 126, "mean_from_the_stack_with_no_layer": -0.238}, "r2SCAN": {"vacuum_step_hafnia_less_silica_eV": 0.744, "slab_gap_eV": 3.227, "highest_filled_state_shares": {"O": 0.95, "Si": 0.0, "Hf": 0.05, "Ac": 0.0, "Ga": 0.0}, "lowest_empty_state_shares": {"O": 0.68, "Si": 0.2, "Hf": 0.01, "Ac": 0.09, "Ga": 0.02}, "threshold_shift_V": -1.291, "largest_force_left_eV_per_angstrom": 0.039, "dopants": {"Ac": {"effective_coordination_number": 5.57, "oxygen_bond_angstrom": 2.519, "share_of_its_oxygens_on_Si": 0.36, "share_of_its_oxygens_on_Hf": 0.56}, "Ga": {"effective_coordination_number": 4.1, "oxygen_bond_angstrom": 1.879, "share_of_its_oxygens_on_Si": 0.56, "share_of_its_oxygens_on_Hf": 0.22}}, "Si_O_Si_bridges": 41, "oxygens_on_one_Si": 14, "O_O_bonds": 0}, "structure_from_the_learned_potentials": {"cell_angstrom": [10.5, 10.5, 30.0], "elements": "O O Si Si O O O O O Si O O O Si Si Si O O Si O Si O O Si O Si O Si O O O O O O O Si Si O Si O Si Si Si O O O Si Si O Si O O O O Si O O Si O O O O O O Si O O O O O Si O Hf O O O O Hf Hf Hf O O O O O Hf O Hf O Hf O O O O Hf Hf O O Hf O O O Hf Hf Hf O O O O Hf O O Hf O O Hf Hf O O O O O O O O Hf O Hf O O O O Hf O O O Hf Hf O Hf O O Hf O Ac O Ac O Ac O O O O Ga O O Ac O Ac O O Ga O Ac", "tags": "01011100010100111110101100111011011000000010000101000001101110110101001122121222111121212111222212121112122211222112112212211112111212212221121211111111111111111111", "positions_angstrom": [[4.548, 9.423, 6.461], [9.911, 3.296, 9.635], [1.286, 8.733, 9.07], [0.081, 1.786, 10.013], [2.524, 10.123, 12.743], [3.605, 0.458, 10.505], [8.358, 1.677, 8.631], [8.595, 7.397, 7.924], [8.01, 4.345, 7.736], [4.85, 6.635, 10.373], [7.079, 8.586, 5.971], [0.421, 5.221, 13.199], [4.397, 6.359, 8.848], [4.321, 5.8, 7.351], [2.478, 7.116, 19.75], [6.146, 8.833, 11.766], [9.009, 8.908, 10.013], [7.179, 7.651, 12.249], [9.418, 5.424, 13.788], [0.946, 1.65, 8.613], [9.333, 7.49, 9.351], [2.76, 8.645, 8.382], [5.938, 1.467, 9.863], [3.579, 9.084, 13.614], [8.089, 6.135, 5.745], [7.242, 4.876, 6.392], [7.154, 10.069, 11.429], [4.356, 1.794, 9.983], [5.078, 9.173, 12.939], [6.336, 0.711, 5.489], [4.684, 9.464, 18.325], [3.544, 6.276, 11.214], [6.229, 2.314, 7.528], [2.963, 5.59, 19.404], [3.284, 4.303, 13.256], [0.662, 1.818, 7.002], [0.393, 9.435, 6.395], [3.767, 2.085, 8.463], [6.037, 2.273, 5.931], [2.039, 2.406, 6.426], [8.977, 3.139, 8.2], [6.831, 1.205, 8.529], [2.202, 0.199, 11.253], [0.237, 0.528, 6.096], [6.647, 10.227, 7.908], [4.456, 2.57, 5.79], [3.451, 2.866, 7.046], [8.81, 9.955, 11.237], [1.895, 8.942, 5.953], [4.344, 3.077, 12.928], [9.952, 2.892, 6.917], [6.951, 3.549, 5.419], [3.434, 4.455, 7.328], [9.718, 8.455, 5.802], [8.378, 7.651, 6.337], [4.077, 2.904, 11.205], [3.803, 1.839, 13.841], [3.227, 8.516, 6.808], [9.46, 0.847, 10.67], [2.12, 7.995, 18.496], [5.324, 8.203, 10.511], [3.613, 6.975, 6.481], [8.273, 5.361, 12.618], [6.191, 5.75, 10.797], [6.135, 9.835, 6.411], [8.751, 6.358, 10.344], [0.512, 7.299, 9.246], [9.48, 9.554, 12.6], [0.296, 9.447, 8.008], [5.799, 5.492, 6.785], [7.577, 6.265, 11.484], [1.378, 9.559, 10.448], [1.497, 0.11, 23.051], [5.332, 8.864, 22.572], [7.372, 6.621, 17.066], [0.128, 0.113, 24.524], [8.646, 3.741, 17.46], [9.334, 1.859, 24.151], [1.496, 7.11, 23.05], [9.334, 8.858, 24.154], [6.559, 4.889, 19.065], [4.222, 3.674, 20.496], [1.271, 6.961, 20.818], [3.794, 7.499, 20.665], [5.377, 7.113, 24.53], [5.742, 8.249, 17.189], [8.188, 0.109, 24.579], [4.871, 5.639, 20.476], [2.608, 1.86, 22.767], [10.264, 5.611, 20.53], [7.799, 1.525, 14.859], [1.14, 2.315, 18.666], [0.129, 7.112, 24.524], [8.188, 3.61, 24.578], [4.081, 8.858, 24.155], [6.745, 7.11, 23.056], [3.905, 1.873, 18.783], [0.081, 5.365, 22.567], [0.148, 2.033, 20.484], [7.856, 1.86, 22.768], [3.815, 4.261, 17.345], [8.95, 1.394, 19.517], [2.782, 3.541, 19.071], [1.496, 3.61, 23.05], [5.308, 9.016, 20.398], [8.188, 7.109, 24.581], [5.377, 0.112, 24.529], [7.857, 5.361, 22.767], [4.006, 0.012, 20.635], [5.183, 1.724, 20.451], [7.859, 8.859, 22.768], [5.377, 3.612, 24.53], [4.08, 5.359, 24.156], [6.562, 0.113, 20.786], [1.412, 3.682, 20.82], [4.081, 1.858, 24.157], [7.627, 6.769, 19.277], [4.788, 6.768, 16.082], [0.082, 8.864, 22.567], [5.33, 5.364, 22.573], [8.83, 6.812, 20.848], [0.128, 3.611, 24.522], [2.936, 3.61, 24.578], [9.357, 3.811, 20.382], [9.403, 0.104, 17.185], [7.828, 3.181, 19.287], [0.632, 4.867, 16.372], [6.746, 0.109, 23.057], [6.539, 1.679, 18.503], [9.38, 6.645, 14.869], [6.683, 3.159, 20.919], [2.936, 0.109, 24.579], [9.25, 5.496, 16.667], [0.081, 1.864, 22.565], [2.61, 8.86, 22.764], [0.54, 0.745, 14.668], [9.333, 5.36, 24.152], [6.745, 3.61, 23.056], [5.33, 1.865, 22.572], [5.571, 5.223, 17.157], [6.769, 9.893, 16.576], [2.935, 7.109, 24.577], [7.847, 0.081, 18.374], [2.609, 5.36, 22.766], [1.871, 4.805, 11.37], [1.168, 0.37, 20.761], [8.894, 9.95, 14.804], [6.334, 7.077, 20.934], [0.035, 2.333, 16.433], [6.145, 3.763, 15.936], [2.534, 1.517, 16.404], [3.621, 9.893, 15.036], [2.932, 7.645, 13.787], [7.219, 3.195, 14.496], [7.201, 8.721, 18.93], [5.341, 6.856, 18.663], [2.594, 5.797, 15.18], [9.552, 6.117, 18.566], [4.983, 1.518, 16.411], [5.908, 3.336, 13.186], [1.324, 1.645, 11.138], [2.368, 0.817, 14.682], [8.851, 4.183, 14.755], [2.334, 10.38, 18.745]]}, "structure_after_r2SCAN": {"cell_angstrom": [10.5, 10.5, 30.0], "elements": "O O Si Si O O O O O Si O O O Si Si Si O O Si O Si O O Si O Si O Si O O O O O O O Si Si O Si O Si Si Si O O O Si Si O Si O O O O Si O O Si O O O O O O Si O O O O O Si O Hf O O O O Hf Hf Hf O O O O O Hf O Hf O Hf O O O O Hf Hf O O Hf O O O Hf Hf Hf O O O O Hf O O Hf O O Hf Hf O O O O O O O O Hf O Hf O O O O Hf O O O Hf Hf O Hf O O Hf O Ac O Ac O Ac O O O O Ga O O Ac O Ac O O Ga O Ac", "tags": "01011100010100111110101100111011011000000010000101000001101110110101001122121222111121212111222212121112122211222112112212211112111212212221121211111111111111111111", "positions_angstrom": [[4.548, 9.423, 6.461], [9.913, 3.308, 9.609], [1.286, 8.733, 9.07], [0.093, 1.815, 10.019], [2.537, 10.163, 12.69], [3.604, 0.466, 10.463], [8.358, 1.677, 8.631], [8.595, 7.397, 7.924], [8.01, 4.345, 7.736], [4.874, 6.743, 10.345], [7.079, 8.586, 5.971], [0.428, 5.243, 12.985], [4.397, 6.359, 8.848], [4.321, 5.8, 7.351], [2.52, 7.207, 19.474], [6.178, 8.883, 11.707], [8.999, 8.968, 9.923], [7.169, 7.682, 12.224], [9.467, 5.442, 13.643], [0.946, 1.65, 8.613], [9.331, 7.518, 9.353], [2.76, 8.645, 8.382], [5.942, 1.459, 9.852], [3.585, 9.115, 13.556], [8.089, 6.135, 5.745], [7.242, 4.876, 6.392], [7.205, 10.112, 11.419], [4.363, 1.798, 9.973], [5.06, 9.198, 12.824], [6.336, 0.711, 5.489], [4.712, 9.574, 18.116], [3.558, 6.531, 11.195], [6.229, 2.314, 7.528], [2.994, 5.681, 19.141], [3.414, 4.38, 13.163], [0.662, 1.818, 7.002], [0.393, 9.435, 6.395], [3.767, 2.085, 8.463], [6.037, 2.273, 5.931], [2.039, 2.406, 6.426], [8.977, 3.139, 8.2], [6.831, 1.205, 8.529], [2.202, 0.23, 11.222], [0.237, 0.528, 6.096], [6.647, 10.227, 7.908], [4.456, 2.57, 5.79], [3.451, 2.866, 7.046], [8.85, 9.962, 11.204], [1.895, 8.942, 5.953], [4.412, 3.121, 12.831], [9.952, 2.892, 6.917], [6.951, 3.549, 5.419], [3.434, 4.455, 7.328], [9.718, 8.455, 5.802], [8.378, 7.651, 6.337], [4.089, 2.954, 11.114], [3.83, 1.879, 13.691], [3.227, 8.516, 6.808], [9.474, 0.88, 10.668], [2.158, 8.06, 18.2], [5.446, 8.282, 10.376], [3.613, 6.975, 6.481], [8.233, 5.355, 12.559], [6.163, 5.793, 10.764], [6.135, 9.835, 6.411], [8.718, 6.4, 10.323], [0.512, 7.299, 9.246], [9.566, 9.459, 12.494], [0.296, 9.447, 8.008], [5.799, 5.492, 6.785], [7.544, 6.293, 11.464], [1.376, 9.589, 10.416], [1.55, 0.226, 22.792], [5.385, 8.98, 22.312], [7.441, 6.722, 16.853], [0.182, 0.229, 24.264], [8.651, 3.864, 17.274], [9.387, 1.975, 23.892], [1.55, 7.226, 22.79], [9.387, 8.974, 23.894], [6.605, 5.001, 18.837], [4.248, 3.777, 20.228], [1.32, 7.077, 20.557], [3.83, 7.603, 20.391], [5.43, 7.228, 24.27], [5.761, 8.358, 16.974], [8.242, 0.225, 24.32], [4.912, 5.732, 20.22], [2.662, 1.976, 22.508], [10.303, 5.732, 20.287], [7.927, 1.575, 14.727], [1.167, 2.416, 18.432], [0.183, 7.228, 24.265], [8.242, 3.726, 24.319], [4.134, 8.974, 23.895], [6.799, 7.226, 22.796], [3.931, 1.971, 18.537], [0.135, 5.481, 22.307], [0.195, 2.15, 20.236], [7.91, 1.976, 22.508], [3.906, 4.374, 17.084], [8.987, 1.522, 19.294], [2.811, 3.64, 18.793], [1.55, 3.726, 22.791], [5.334, 9.13, 20.16], [8.241, 7.225, 24.321], [5.43, 0.227, 24.269], [7.911, 5.477, 22.507], [4.062, 0.138, 20.422], [5.208, 1.838, 20.197], [7.913, 8.975, 22.508], [5.431, 3.727, 24.271], [4.134, 5.475, 23.897], [6.629, 0.219, 20.502], [1.467, 3.79, 20.571], [4.135, 1.974, 23.897], [7.67, 6.882, 19.06], [4.889, 6.863, 15.847], [0.136, 8.98, 22.308], [5.384, 5.48, 22.313], [8.871, 6.928, 20.632], [0.182, 3.727, 24.263], [2.99, 3.726, 24.319], [9.405, 3.933, 20.156], [9.449, 0.12, 17.076], [7.868, 3.287, 19.088], [0.673, 4.907, 16.285], [6.799, 0.225, 22.797], [6.57, 1.802, 18.302], [9.438, 6.685, 14.69], [6.705, 3.308, 20.692], [2.99, 0.225, 24.319], [9.302, 5.586, 16.505], [0.135, 1.98, 22.306], [2.663, 8.976, 22.504], [0.573, 0.744, 14.495], [9.386, 5.475, 23.893], [6.798, 3.726, 22.796], [5.384, 1.981, 22.313], [5.682, 5.326, 16.91], [6.808, 10.011, 16.402], [2.989, 7.225, 24.318], [7.859, 0.172, 18.217], [2.662, 5.476, 22.506], [1.993, 4.894, 11.298], [1.225, 0.497, 20.53], [8.952, 9.917, 14.725], [6.366, 7.181, 20.687], [-0.011, 2.381, 16.224], [6.246, 3.865, 15.696], [2.544, 1.617, 16.222], [3.682, 9.953, 14.95], [2.881, 7.715, 13.726], [7.329, 3.22, 14.32], [7.22, 8.808, 18.709], [5.376, 6.949, 18.416], [2.638, 5.847, 15.155], [9.616, 6.266, 18.355], [5.037, 1.618, 16.23], [5.995, 3.293, 13.01], [1.343, 1.678, 11.113], [2.392, 0.866, 14.547], [8.981, 4.18, 14.6], [2.351, 10.483, 18.474]]}, "run_times": ["melt and quench of 2 cells with the learned potential PET-MAD, 64 runs (164 atoms): 3,773 to 7,438 s each on 4 vCPUs (AMD EPYC).", "r²SCAN relaxation, 128 runs (164 atoms): 340 to 8,489 s each on 16 vCPUs (AMD EPYC, Intel Xeon).", "HSE06 single point, 4 runs (164 atoms): 819 to 1,460 s each on 16 vCPUs (AMD EPYC)."]}